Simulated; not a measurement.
{"formula": "LaNi2Si2N", "space_group": "I4/mmm", "property": "Bader charges", "method": {"name": "r²SCAN, with Bader's analysis of the density", "program": "our DFT code", "known_error": "In our tests on over 100 crystals, our DFT code's and VASP's mean charges of an element differed by 0.01 e in the median, and by about 0.3 e at most, in perchlorates, where our DFT code's match a calculation with all the electrons."}, "notes": ["A Bader charge is not an oxidation state: in a salt it's usually smaller, and in an alloy it also counts how the atoms share the space.", "Our own script averages the atoms' charges, and gives any maximum of the density on a bond between two like atoms of a non-metal or metalloid to those atoms.", "Electrons between the atoms, as in an electride, count as an atom's unless the density has a maximum there."], "structure": {"cell": {"a": 3.833, "c": 11.746}, "sites": [["La", "2a", 0, 0, 0], ["Ni", "4d", 0, 0.5, 0.25], ["Si", "4e", 0, 0, 0.3517], ["N", "2b", 0, 0, 0.5]], "relaxed_in": "r²SCAN", "starting_structure": "a calculated one, made by putting other elements into a structure from the Materials Project or the Crystallography Open Database and relaxing it with the learned potential PET-OMat"}, "values": {"mean_charges_e": {"La": 1.68, "Ni": -0.57, "Si": 0.89, "N": -2.31}, "mean_basin_volumes_Å3": {"La": 20.0, "Ni": 14.4, "Si": 11.6, "N": 14.3}}, "ground_state": {"method": "r²SCAN", "program": "our DFT code", "energy_above_hull_meV_per_atom": 25, "magnetic_order": "none"}, "run_times": {"this_property": ["Our DFT code, r²SCAN single point with Bader charges (6 atoms, 972 k-points): 13 s on 4 vCPUs (AMD EPYC)."]}}